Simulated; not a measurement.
{"material": "amorphous SiO₂/largely crystalline HfO₂ with an oxide layer of Ta, at 3.6×10¹⁴ cations/cm²", "family": "thinner and thicker dipole layers between amorphous silica and largely crystalline hafnia", "design": {"dopant": "Ta", "codopant": null, "share": 50, "cations": 4}, "added_cations_1e14_per_cm2": {"Ta": 3.63}, "method": "Learned potentials made this structure. NEP89 quenched the two films, and PET-MAD relaxed them, and then, with every mass set to 25 u, melted the middle of the stack at 5000 K, held it at 3200 K for 4.5 ps, cooled it to 1400 K in 9 ps and then to 100 K, and relaxed it. r²SCAN at 500 eV (PAW, Γ point, dipole correction) then relaxed it for up to 12 steps, towards 0.12 eV/Å. Atoms tagged 0 stayed where the potentials put them, and those tagged 2 moved as one body. The undoped stacks' and crystalline oxides' values were calculated beforehand in the DFT code, with the same PAW files. A threshold shift is the vacuum step of a blank, which is the same stack with a layer of HfO₂, less this stack's. The blank's layer has as many cations as this one. What HSE06 adds to the blank is taken from a blank with eight. No cell was tested for whether bonds still join the silica to the hafnia.", "check_against_measurements": "At this dose the method failed its check. With La, Al and Y, mean shifts from the blank were 0.165 V off, where predicting no shift gives 0.166, though the three came out in the measured order. From the stack with no layer, which wasn't the check's zero, they were 0.05 V off. The measured values were interpolated or scaled from other doses, and the other elements and quantities are unchecked at this one. Measured with Ta alone, in other stacks: about +0.1 V from a cap of unknown dose (Sato et al., VLSI Symposium 2008).", "limits": "There is no silicon channel, gate metal or fixed charge, and the layer was put at the interface by hand. The potentials have no explicit long-range electrostatics. PET-MAD's energies favour large dipoles more than r²SCAN's do, so it probably exaggerates differences between layers. The slab's free faces can set its gap. The melt's height is fixed by an assumed volume for each oxide, which the added thickness mostly repeats.", "note": "This is one small glass. Its step scatters from glass to glass by 0.6 to 1.2 V, depending on the layer, so only the mean of many is a prediction. A state's shares are as the DFT code divides it among the atoms, and another division would give other shares.", "zero_of_the_shifts": "The blank only adds HfO₂ to HfO₂, which should shift nothing, yet its vacuum step lies 0.21 ± 0.05 V from that of the stack with no layer, for an unknown cause. So the zero of these shifts is unsure by about that much, and those from the blank were mostly more negative than the measured ones.", "threshold_shift_of_all_cells_V": {"mean": -0.264, "standard_error": 0.068, "cells": 128, "mean_from_the_stack_with_no_layer": -0.051}, "r2SCAN": {"vacuum_step_hafnia_less_silica_eV": 0.073, "slab_gap_eV": 3.207, "highest_filled_state_shares": {"Si": 0.0, "O": 0.95, "Hf": 0.05, "Ta": 0.0}, "lowest_empty_state_shares": {"Si": 0.03, "O": 0.34, "Hf": 0.01, "Ta": 0.62}, "threshold_shift_V": -1.255, "largest_force_left_eV_per_angstrom": 0.11, "dopants": {"Ta": {"effective_coordination_number": 4.72, "oxygen_bond_angstrom": 1.91, "share_of_its_oxygens_on_Si": 0.35, "share_of_its_oxygens_on_Hf": 0.59}}, "Si_O_Si_bridges": 44, "oxygens_on_one_Si": 8, "O_O_bonds": 0}, "structure_from_the_learned_potentials": {"cell_angstrom": [10.5, 10.5, 28.0], "elements": "Si Si O O O Si O Si Si O O Si O O Si O O O O O O Si O O Si Si Si Si O O O Si O O O O Si O Si O O O O O Si O O O Si O O Si O Si O O Si O O O Si O Si O O O O O Si O Si O O O O Hf O Hf O Hf O O Hf O Hf Hf O O Hf O O O Hf O Hf O Hf O O O Hf O Hf O Hf Hf O Hf O O O O O O O O O O O O Hf O O O O Hf Hf O O Hf O O O Hf Hf Hf O Hf O O Hf O O O Ta O Ta Ta O O O Ta O O O O O O", "tags": "01101100010001111011011010111101100111011111110010010011101000001100010021211111222212222112121221111122111221211121212122121212122221222111221111111111111111", "positions_angstrom": [[5.265, 9.789, 6.259], [7.586, 5.76, 9.314], [10.135, 0.479, 12.161], [4.364, 3.748, 6.664], [8.641, 5.211, 10.414], [1.684, 5.594, 12.496], [2.082, 4.79, 7.314], [4.171, 7.804, 8.272], [0.012, 1.104, 6.986], [4.564, 0.183, 11.585], [4.382, 6.175, 7.992], [0.307, 8.926, 5.994], [2.952, 1.602, 7.469], [6.217, 0.01, 13.553], [7.73, 8.156, 10.874], [7.988, 1.921, 12.752], [7.66, 4.413, 12.942], [5.263, 8.869, 7.636], [9.791, 2.885, 10.948], [6.745, 9.443, 11.05], [6.665, 4.502, 8.785], [3.0, 0.393, 11.484], [1.782, 2.927, 9.215], [0.81, 10.486, 6.098], [5.688, 9.758, 12.247], [8.231, 9.89, 6.231], [9.003, 7.975, 13.776], [4.035, 7.274, 11.484], [2.822, 4.372, 12.569], [0.42, 2.178, 17.201], [0.596, 0.721, 8.484], [6.91, 3.116, 12.345], [10.48, 2.739, 13.438], [3.448, 6.298, 5.623], [4.139, 8.991, 5.333], [4.815, 8.318, 12.572], [0.652, 9.926, 12.914], [6.835, 2.895, 10.748], [2.056, 1.378, 8.802], [2.006, 9.732, 12.032], [9.033, 8.319, 9.88], [10.464, 8.523, 13.223], [6.845, 6.952, 10.182], [5.693, 1.826, 18.784], [10.035, 4.412, 10.396], [2.675, 1.726, 12.368], [1.498, 8.148, 5.203], [10.365, 4.466, 8.791], [9.548, 1.998, 12.28], [6.758, 9.815, 5.573], [2.825, 8.132, 7.414], [5.797, 3.448, 9.649], [8.307, 6.558, 8.084], [2.994, 7.885, 5.806], [4.055, 7.862, 9.943], [2.772, 0.525, 9.914], [4.322, 4.355, 11.92], [8.932, 0.849, 6.623], [8.108, 7.898, 12.429], [9.318, 9.075, 5.305], [3.603, 5.219, 6.884], [0.397, 2.699, 6.876], [4.455, 2.186, 7.27], [5.073, 0.924, 6.434], [4.417, 3.932, 10.359], [0.616, 5.168, 11.342], [5.297, 2.321, 8.67], [10.45, 8.149, 7.413], [1.056, 3.74, 7.984], [4.827, 5.902, 11.843], [9.045, 8.014, 8.242], [8.076, 9.159, 7.664], [2.212, 5.645, 22.737], [2.509, 6.924, 11.976], [9.208, 5.645, 22.734], [6.56, 0.654, 15.454], [3.983, 9.546, 17.328], [3.978, 5.757, 18.631], [5.974, 6.053, 14.451], [7.578, 0.777, 18.744], [9.201, 2.835, 22.793], [2.207, 0.394, 22.743], [0.459, 1.686, 22.371], [0.463, 0.433, 20.787], [9.319, 3.33, 17.48], [9.214, 9.524, 21.274], [9.213, 0.396, 22.745], [0.458, 3.159, 20.985], [3.96, 6.934, 22.369], [5.312, 3.341, 12.726], [5.569, 7.023, 19.053], [5.71, 8.084, 22.796], [7.411, 5.885, 18.656], [5.705, 0.394, 22.73], [2.188, 8.586, 17.054], [7.468, 0.427, 20.787], [2.211, 4.272, 21.266], [8.928, 4.532, 19.02], [2.437, 4.42, 19.121], [7.391, 10.109, 17.04], [5.779, 3.215, 17.267], [7.674, 2.128, 17.042], [9.205, 4.27, 21.267], [7.446, 5.681, 20.787], [9.235, 8.596, 17.002], [4.028, 0.515, 18.704], [7.667, 7.843, 18.113], [5.703, 4.274, 21.27], [2.212, 2.837, 22.794], [7.019, 4.875, 16.873], [2.21, 8.087, 22.795], [0.565, 7.64, 16.017], [0.465, 9.797, 17.141], [5.053, 1.376, 16.357], [7.464, 8.405, 20.984], [0.711, 4.712, 16.902], [5.705, 5.642, 22.748], [9.193, 6.505, 17.024], [3.948, 0.425, 20.782], [3.051, 8.016, 15.152], [5.711, 9.516, 21.266], [5.702, 2.835, 22.794], [2.56, 7.053, 18.126], [3.961, 8.401, 20.976], [9.262, 1.857, 19.009], [3.955, 1.685, 22.363], [2.172, 3.4, 17.408], [3.957, 3.149, 20.968], [5.795, 4.476, 19.049], [7.459, 6.934, 22.371], [0.463, 8.405, 20.974], [0.464, 5.682, 20.782], [7.452, 3.155, 20.975], [0.486, 0.629, 18.666], [0.463, 6.938, 22.365], [2.212, 9.523, 21.268], [3.964, 5.678, 20.785], [5.832, 8.516, 17.694], [6.56, 3.111, 15.046], [5.793, 9.841, 19.195], [7.456, 1.688, 22.365], [9.215, 8.085, 22.797], [2.48, 1.733, 18.475], [9.226, 9.808, 18.987], [1.669, 2.084, 13.922], [8.952, 6.437, 14.335], [7.384, 4.773, 14.823], [4.829, 7.528, 14.991], [4.029, 4.229, 17.085], [4.874, 6.871, 16.714], [8.637, 8.918, 15.044], [10.45, 5.892, 15.646], [2.455, 2.824, 15.347], [2.166, 9.797, 19.107], [5.82, 8.988, 15.513], [1.051, 5.664, 13.974], [1.187, 0.291, 14.244], [9.145, 4.231, 15.526]]}, "structure_after_r2SCAN": {"cell_angstrom": [10.5, 10.5, 28.0], "elements": "Si Si O O O Si O Si Si O O Si O O Si O O O O O O Si O O Si Si Si Si O O O Si O O O O Si O Si O O O O O Si O O O Si O O Si O Si O O Si O O O Si O Si O O O O O Si O Si O O O O Hf O Hf O Hf O O Hf O Hf Hf O O Hf O O O Hf O Hf O Hf O O O Hf O Hf O Hf Hf O Hf O O O O O O O O O O O O Hf O O O O Hf Hf O O Hf O O O Hf Hf Hf O Hf O O Hf O O O Ta O Ta Ta O O O Ta O O O O O O", "tags": "01101100010001111011011010111101100111011111110010010011101000001100010021211111222212222112121221111122111221211121212122121212122221222111221111111111111111", "positions_angstrom": [[5.265, 9.789, 6.259], [7.599, 5.755, 9.316], [10.269, 0.481, 12.119], [4.364, 3.748, 6.664], [8.667, 5.213, 10.402], [1.78, 5.586, 12.416], [2.082, 4.79, 7.314], [4.171, 7.804, 8.272], [0.012, 1.104, 6.986], [4.665, 0.205, 11.461], [4.382, 6.175, 7.992], [0.307, 8.926, 5.994], [2.952, 1.602, 7.469], [6.31, 0.065, 13.432], [7.796, 8.155, 10.854], [8.105, 1.895, 12.749], [7.822, 4.396, 12.813], [5.263, 8.869, 7.636], [9.847, 2.884, 10.929], [6.851, 9.469, 10.972], [6.665, 4.502, 8.785], [3.099, 0.389, 11.412], [1.791, 2.926, 9.211], [0.81, 10.486, 6.098], [5.782, 9.794, 12.149], [8.231, 9.89, 6.231], [9.172, 7.977, 13.686], [4.112, 7.287, 11.454], [2.901, 4.358, 12.501], [0.754, 2.151, 16.981], [0.596, 0.721, 8.484], [7.015, 3.093, 12.331], [10.609, 2.731, 13.404], [3.448, 6.298, 5.623], [4.139, 8.991, 5.333], [4.926, 8.35, 12.485], [0.798, 9.915, 12.848], [6.887, 2.824, 10.733], [2.056, 1.378, 8.802], [2.146, 9.705, 11.963], [9.095, 8.309, 9.863], [10.618, 8.492, 13.08], [6.883, 6.959, 10.185], [6.028, 1.864, 18.653], [10.06, 4.416, 10.397], [2.75, 1.729, 12.263], [1.498, 8.148, 5.203], [10.365, 4.466, 8.791], [9.662, 1.994, 12.267], [6.758, 9.815, 5.573], [2.825, 8.132, 7.414], [5.849, 3.417, 9.655], [8.307, 6.558, 8.084], [2.994, 7.885, 5.806], [4.099, 7.884, 9.92], [2.812, 0.499, 9.853], [4.42, 4.366, 11.913], [8.932, 0.849, 6.623], [8.193, 7.919, 12.399], [9.318, 9.075, 5.305], [3.603, 5.219, 6.884], [0.397, 2.699, 6.876], [4.455, 2.186, 7.27], [5.073, 0.924, 6.434], [4.486, 3.936, 10.357], [0.67, 5.179, 11.3], [5.297, 2.321, 8.67], [10.45, 8.149, 7.413], [1.056, 3.74, 7.984], [4.9, 5.92, 11.83], [9.045, 8.014, 8.242], [8.076, 9.159, 7.664], [2.556, 5.658, 22.548], [2.585, 6.918, 11.899], [9.551, 5.658, 22.544], [6.804, 0.672, 15.319], [4.294, 9.537, 17.176], [4.291, 5.78, 18.449], [6.208, 6.091, 14.29], [7.887, 0.809, 18.58], [9.544, 2.848, 22.604], [2.55, 0.407, 22.554], [0.802, 1.699, 22.182], [0.806, 0.446, 20.598], [9.654, 3.298, 17.319], [9.558, 9.537, 21.084], [9.556, 0.409, 22.555], [0.802, 3.172, 20.795], [4.303, 6.948, 22.18], [5.42, 3.368, 12.714], [5.885, 7.038, 18.874], [6.053, 8.098, 22.607], [7.741, 5.922, 18.486], [6.049, 0.407, 22.54], [2.486, 8.596, 16.934], [7.811, 0.44, 20.597], [2.554, 4.285, 21.076], [9.231, 4.519, 18.818], [2.761, 4.426, 18.932], [7.694, 10.146, 16.876], [6.084, 3.253, 17.131], [7.964, 2.167, 16.879], [9.549, 4.283, 21.078], [7.789, 5.694, 20.598], [9.531, 8.638, 16.898], [4.374, 0.545, 18.511], [7.965, 7.9, 17.986], [6.046, 4.287, 21.08], [2.556, 2.85, 22.604], [7.222, 4.987, 16.684], [2.553, 8.1, 22.606], [0.816, 7.632, 15.939], [0.778, 9.831, 16.956], [5.326, 1.351, 16.287], [7.808, 8.418, 20.795], [0.972, 4.685, 16.773], [6.048, 5.656, 22.558], [9.438, 6.509, 16.952], [4.291, 0.438, 20.592], [3.299, 8.05, 15.01], [6.054, 9.529, 21.077], [6.046, 2.848, 22.604], [2.841, 7.055, 17.996], [4.304, 8.414, 20.787], [9.602, 1.85, 18.823], [4.298, 1.698, 22.174], [2.489, 3.407, 17.247], [4.3, 3.162, 20.779], [6.123, 4.497, 18.869], [7.802, 6.947, 22.182], [0.806, 8.418, 20.785], [0.808, 5.695, 20.593], [7.796, 3.168, 20.785], [0.833, 0.64, 18.484], [0.806, 6.951, 22.176], [2.555, 9.536, 21.078], [4.308, 5.691, 20.596], [6.135, 8.526, 17.531], [6.773, 3.141, 14.923], [6.123, 9.872, 19.004], [7.799, 1.701, 22.176], [9.558, 8.098, 22.607], [2.802, 1.748, 18.305], [9.558, 9.81, 18.801], [1.81, 2.064, 13.861], [9.135, 6.447, 14.253], [7.609, 4.821, 14.702], [5.076, 7.562, 14.853], [4.33, 4.234, 16.902], [5.12, 6.884, 16.559], [8.886, 8.952, 14.939], [10.665, 5.892, 15.58], [2.75, 2.817, 15.176], [2.489, 9.805, 18.907], [6.112, 9.002, 15.358], [1.203, 5.664, 13.902], [1.348, 0.261, 14.176], [9.367, 4.254, 15.419]]}, "run_times": ["melt and quench of 2 cells with the learned potential PET-MAD, 64 runs (158 atoms): 1,997 to 5,531 s each on 4 vCPUs (AMD EPYC, Intel Xeon).", "r²SCAN relaxation, 128 runs (158 atoms): 118 to 1,079 s each on 16 vCPUs (AMD EPYC, Intel Xeon).", "HSE06 single point, 4 runs (158 atoms): 459 to 984 s each on 16 vCPUs (AMD EPYC, Intel Xeon)."]}